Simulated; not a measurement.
{"formula": "LaMn3Cr4O12", "space_group": "Im-3", "property": "electronic permittivity and Born charges", "method": {"name": "HSE06 perturbation theory, with the ions held, on the structure from r²SCAN+U (U = 1.7 eV on Mn and 1 eV on Cr), in its magnetic order and averaged over that order's domains", "program": "dft", "known_error": "In our tests of HSE06 on 15 magnetic insulators, beside four in which it gave no value or didn't finish, the electronic permittivity was typically 6% from the measured one, and no crystal's mean error was much over 10%, except in two compounds of Eu, whose values were 20 and 51% too high."}, "notes": ["The indices and the reflectance, at normal incidence, hold well below the gap and above the vibrations, and the polarisability is by Clausius and Mossotti's relation.", "Tensors have x along a and y in the plane of a and b, and a Born tensor is that of the atom at its site's listed position, with a row for each direction of the field.", "The structure's stability wasn't tested in HSE06.", "The remaining notes are on the crystal's structure and ground state.", "In our tests on oxides, the gap in r²SCAN with a U missed measured ones by 0.5 eV on average, and was about as often too wide as too narrow.", "r²SCAN+U can choose the wrong magnetic order, or give one to a crystal that really has none."], "structure": {"cell": {"a": 7.409}, "sites": [["La", "2a", 0, 0, 0], ["Mn", "6b", 0, 0.5, 0.5], ["Cr", "8c", 0.25, 0.25, 0.25], ["O", "24g", 0, 0.1772, 0.3098]], "relaxed_in": "r²SCAN+U (U = 1.7 eV on Mn and 1 eV on Cr)", "starting_structure": "a calculated one from the Materials Project"}, "values": {"electronic_permittivity": 5.49, "refractive_index": 2.34, "principal_refractive_indices": [2.343, 2.343, 2.343], "birefringence": 0.0, "reflectance_below_the_gap": 0.161, "electronic_polarisability_Å3_per_formula_unit": 29.1, "electronic_permittivity_tensor": [[5.49, 0, 0], [0, 5.49, 0], [0, 0, 5.49]], "born_charges_e": [{"site": "La", "mean": 4.38}, {"site": "Mn", "mean": 3.5, "tensor": [[4.36, 0, 0], [0, 2.36, 0], [0, 0, 3.79]]}, {"site": "Cr", "mean": 3.34, "tensor": [[3.34, -0.14, 0.12], [0.12, 3.34, -0.14], [-0.14, 0.12, 3.34]]}, {"site": "O", "mean": -2.35, "tensor": [[-2.92, 0, 0], [0, -1.93, 0.44], [0, 0.44, -2.21]]}]}, "ground_state": {"method": "r²SCAN+U", "program": "dft", "energy_above_hull_meV_per_atom": 0, "magnetic_order": "antiferromagnetic"}, "run_times": {"this_property": ["HSE06 single point (40 atoms, 3×3×3 k-mesh, spin-polarised): 12 min on 16 vCPUs (Intel Xeon).", "HSE06 DFPT permittivity and Born charges with their ground state (40 atoms, 3×3×3 k-mesh, further k-points of its own for the field's response, spin-polarised): 5.4 min on 32 vCPUs (AMD EPYC).", "Together these used 6.0 vCPU-hours."]}}